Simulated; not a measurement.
{"formula": "Ba2Ta2O7", "space_group": "Imma", "property": "electronic permittivity and Born charges", "method": {"name": "HSE06 perturbation theory, with the ions held, on the structure from r²SCAN", "program": "dft", "known_error": "In our tests of HSE06 on 19 crystals without moments, the electronic permittivity was typically 2% from the measured one, and at worst 35% too low."}, "notes": ["The indices and the reflectance, at normal incidence, hold well below the gap and above the vibrations, and the polarisability is by Clausius and Mossotti's relation. A single permittivity is a mean over directions, and the single index and the reflectance follow from the mean electronic permittivity. The principal indices are listed lowest first, and the birefringence is their spread.", "Tensors have x along a and y in the plane of a and b, and a Born tensor is that of the atom at its site's listed position, with a row for each direction of the field. An element's sites are numbered in the structure's order.", "The values leave out spin–orbit coupling.", "The remaining notes are on the crystal's structure and ground state.", "In a wide-gap oxide of Ti, V, Nb, Ta, Mo or W, the gap in r²SCAN is typically 0 to 15% below the measured edge of absorption, by our tests.", "With spin–orbit coupling a gap in r²SCAN is usually too narrow, so it needn't be nearer the real one than the gap without."], "caution": "Some of these results are doubtful; see the notes after them.", "structure": {"cell": {"a": 7.647, "b": 10.698, "c": 7.971}, "sites": [["Ba", "4a", 0, 0, 0], ["Ba", "4c", 0.25, 0.25, 0.25], ["Ta", "4b", 0, 0, 0.5], ["Ta", "4d", 0.25, 0.25, 0.75], ["O", "4e", 0, 0.25, 0.8358], ["O", "8h", 0, 0.0906, 0.2901], ["O", "16j", 0.1895, 0.1187, 0.5821]], "relaxed_in": "r²SCAN", "starting_structure": "a calculated one from the Materials Project"}, "values": {"electronic_permittivity": 4.25, "refractive_index": 2.06, "principal_refractive_indices": [2.052, 2.061, 2.072], "birefringence": 0.02, "reflectance_below_the_gap": 0.12, "electronic_polarisability_Å3_per_formula_unit": 20.2, "electronic_permittivity_tensor": [[4.21, 0, 0], [0, 4.29, 0], [0, 0, 4.25]], "born_charges_e": [{"site": "Ba1", "mean": 2.82, "tensor": [[2.69, 0, 0], [0, 2.34, -0.13], [0, 0.1, 3.44]]}, {"site": "Ba2", "mean": 2.86, "tensor": [[2.93, 0, -0.47], [0, 3.01, 0], [-0.88, 0, 2.64]]}, {"site": "Ta1", "mean": 7.22, "tensor": [[6.7, 0, 0], [0, 7.85, 0.09], [0, 0.79, 7.12]]}, {"site": "Ta2", "mean": 7.53, "tensor": [[7.94, 0, 0.88], [0, 7.66, 0], [0.72, 0, 7.0]]}, {"site": "O1", "mean": -2.94, "tensor": [[-5.39, 0, 0], [0, -1.68, 0], [0, 0, -1.75]]}, {"site": "O2", "mean": -2.82, "tensor": [[-1.95, 0, 0], [0, -2.66, 0.89], [0, 0.85, -3.86]]}, {"site": "O3", "mean": -2.96, "tensor": [[-2.74, -1.23, -0.83], [-1.21, -3.46, -1.57], [-0.82, -1.57, -2.68]]}]}, "ground_state": {"method": "r²SCAN", "program": "dft", "energy_above_hull_meV_per_atom": 52, "magnetic_order": "none"}, "notes_on_the_results": {"notes": ["The structure's stability wasn't tested in HSE06. In r²SCAN a vibration at Γ is imaginary, at 37i cm⁻¹.", "The remaining notes are on the crystal's structure and ground state.", "Another structure of this formula, one from the Materials Project in space group Cmcm, lies 38 meV per atom below the crystal."]}, "run_times": {"this_property": ["HSE06 single point (22 atoms, 2×2×2 k-mesh): 16 s on 16 vCPUs (Intel Xeon).", "HSE06 DFPT permittivity and Born charges with their ground state (22 atoms, 2×2×2 k-mesh, further k-points of its own for the field's response): 75 s on 16 vCPUs (Intel Xeon).", "Together these used 24 vCPU-minutes."]}}